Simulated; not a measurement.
{"formula": "Cu2ZnSiTe4", "space_group": "I-42m", "property": "vacancy", "of": {"defect": "Si vacancy", "ends_as": "Cu on Si's site beside a vacancy of Cu", "charge": 0}, "method": {"name": "r²SCAN+rVV10 supercell, relaxed in a fixed cell", "program": "dft", "known_error": "In 25 pure metals the vacancy's energy was 0.3 eV from the measured one on average and up to 1.1 eV off, and five vacancies other than O's in compounds with a gap were 0.2 to 1.1 eV too low; no alloy or metallic compound was checked, and of magnetic compounds only two oxides, whose O vacancies were 0.3 and 0.9 eV too high."}, "notes": ["It is in a supercell of 64 atoms that repeats every 11.9 Å.", "In the compound the chemical potential of Si is at most its element's, and wherever it is lower, the vacancy costs less by as much.", "This functional tends to spread holes that may really be localised, with a distortion and a deep level, and no starting structure was made to localise a single one.", "Only the neutral defect was calculated, though in a crystal with a gap a charged one may cost less.", "The values leave out spin–orbit coupling.", "The remaining notes are on the crystal's structure and ground state.", "r²SCAN+rVV10 puts Cu's and Ag's filled d levels too high, so such a compound's gap is typically 0.6 to 1.1 eV too narrow, and can close.", "With spin–orbit coupling a gap in r²SCAN+rVV10 is usually too narrow, so it needn't be nearer the real one than the gap without."], "caution": "Some of these results are doubtful; see the notes after them.", "structure": {"cell": {"a": 5.947, "c": 11.842}, "sites": [["Cu", "4d", 0, 0.5, 0.25], ["Zn", "2a", 0, 0, 0], ["Si", "2b", 0, 0, 0.5], ["Te", "8i", 0.2422, 0.2422, 0.3703]], "relaxed_in": "r²SCAN+rVV10", "starting_structure": "a calculated one from the Materials Project"}, "values": {"formation_energy_with_its_atom_put_in_its_element_eV": 0.71, "the_same_with_no_atom_moved_eV": 1.9, "element_as": "Si (space group Fd-3m)", "change_of_net_moment_muB": 0.0}, "ground_state": {"method": "r²SCAN+rVV10", "program": "dft", "energy_above_hull_meV_per_atom": 11, "magnetic_order": "none"}, "notes_on_the_results": {"notes": ["Relaxing moves the nearest atoms: 4 Te by 0.02 Å inwards on average. One Cu atom moves into the empty site and leaves its own, so the defect is an antisite beside a vacancy of Cu. The distances that shorten by 0.4 Å or more, to under 3.6 Å, are 1 Cu–Te from 6.46 to 2.53 Å, 1 Cu–Te from 4.86 to 2.54 Å and 1 Cu–Te from 4.96 to 2.55 Å.", "The crystal's gap in r²SCAN+rVV10 is 0.50 eV, and the vacancy leaves 4.0 holes in the valence band or near it. Electrons or holes crowd the band of so small a cell, and an estimate of that, 0.31 eV, has been taken off the energy. Even so, the vacancy's energy can lie 0.5 eV from a lone one's.", "A learned potential (PET-OMat) gave DFT its first guess, and found no other low minimum by pushing the atoms around this vacancy. Four further starting structures for DFT had a new bond or two between the vacancy's anions. Those gave no clearly lower form. The potential also relaxed nearby atoms of other elements into the empty site. Only its lowest result was a further starting structure for DFT, with one Cu moved in from 4.2 Å away. That led to the lowest form. No run began with a new bond between the anions around the site that the Cu left, which might lower the form with the moved Cu. A form with the site still empty could persist behind a barrier, which wasn't calculated. Such a search can miss a still lower form. Also relaxed: the same site from its first guess, 0.76 eV higher (its largest move is Te's 0.18 Å)."]}, "run_times": {"this_property": ["The learned potential PET-OMat, relaxations of a supercell with a vacancy (63 atoms, 1 defect position): 28 s on 16 vCPUs (AMD EPYC).", "r²SCAN+rVV10 relaxation in a fixed cell, 7 runs (9 k-points): from 62 s (64 atoms, 4 steps) to 2.8 min (63 atoms, 4 steps) on 16 vCPUs, summing to 11 min.", "r²SCAN+rVV10 single point, 16 runs (63 atoms): from 30 s (9 k-points) to 5.8 min (9 k-points, spin-polarised) on 16 vCPUs, summing to 29 min.", "r²SCAN+rVV10 single point, 2 runs: 19 s (8 atoms, 72 k-points) and 3.6 min (63 atoms, 9 k-points, spin-polarised) on 4 vCPUs.", "Together these used 11 vCPU-hours.", "Its runs, timed or not, include those on the perfect crystal, but not any shared ones behind its element's energy.", "Besides those, the learned potential PET-OMat, relaxations with an atom of another element moved into the empty site: 3 min on 16 vCPUs (Intel Xeon), for 64 vacancies at once."]}}